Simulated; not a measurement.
{"what": "Decomposition of Al(CH3CH(CH2)CH3)2(dmap) in the gas", "formula": "AlC13H30NO", "abbreviations": {"CH3CH(CH2)CH3": "isobutyl, bound by its CH2", "dmap": "1-dimethylamino-2-propoxide, C5H12NO"}, "about": "The first step by which one uncharged molecule falls into two, in the gas, which competes with atomic layer deposition. Routes of several steps, chains of radicals, reactions between molecules and those on surfaces weren't searched, and any of them can be far faster. The molecule is a precursor, a co-reactant or a possible by-product of a cycle that deposits a conductor, and may never have been made. Formulas show which atoms are joined, and no multiple bonds.", "method": {"program": "The DFT code, in Gaussian basis sets, with all electrons and scalar relativity (X2C), but for the values that are marked as in plane waves.", "search": "The learned potential OrbMol-v2 searched each species' shapes, conformers and spins. It also ranked the breaking of every bond outside a ring, and the usual eliminations, in which an atom or group moves through a ring of up to six to another that then leaves. It sought the saddles of up to six with low products. DFT followed the loss of each ligand from a metal, and what the potential found likeliest of the rest. Retro-ene steps, those that break two bonds of a ring, and most within one alkyl group weren't searched.", "structures": "The lowest few forms of each low spin, and the saddles, were relaxed in PBE0-D3(BJ), which also gave the harmonic vibrations. That used x2c-TZVPPall on C and H, and the energies' basis on other atoms.", "energies": "Single points on those structures, each with a search for lower electronic states, in x2c-TZVPPall (quadruple zeta from K on) with added diffuse functions, and with no counterpoise correction. Open shells are unrestricted, and so is a singlet where that lowers it. Each species has the spin that is lowest in ωB97M-V, which is the main method, and a saddle has the molecule's. ωB97M(2) is a double hybrid, which can fail badly for a partly filled d shell.", "CCSD(T)": "On restricted Hartree–Fock orbitals, in x2c-TZVPPall, plus MP2's change on going to x2c-QZVPPall with added diffuse functions. Hf to Hg instead have cc-pwCVTZ-PP and cc-pwCVQZ-PP, with core potentials. The valence is correlated, with any shells just under it. It isn't extrapolated to a complete basis.", "plane_waves": "Four functionals that are used on metals' surfaces are shown for comparison, and enter no rate. They are PAW single points on the same structures and spins, with 10 Å or more between periodic images, and cutoffs centred on 510 or 570 eV. RPBE has no dispersion, and optB88-vdW is close kin to rev-vdW-DF2, so their agreement shows little.", "thermal_terms": "An ideal gas of rigid rotors with unscaled harmonic vibrations, in one conformer. The entropy of modes under about 100 cm⁻¹ is damped by Grimme's formula. All the methods share these terms, and the spin–orbit shift.", "charges_and_bond_orders": "Intrinsic charges come from the DFT code's own form of intrinsic atomic orbitals, and bond orders are Wiberg–Mayer indices in similar orbitals.", "rates": "A channel with a saddle has transition-state theory's rate, with no tunnelling. One without is a rough ceiling, as no path was calculated: the equilibrium constant, times the rate at which its products would rejoin at every collision of hard spheres 5 Å across. That ceiling and kT/h cap every channel. A barrier to rejoining, a change of spin or the need to line up can make the real rate lower by powers of ten. Each is then slowed to 100 Pa of N2 by Lindemann and Hinshelwood's formula, with strong collisions and harmonic states. They're forward rates alone, and an error of 10 kJ/mol changes one 8-fold at 300 °C. The shared entropies' error can be tenfold too, and isn't in the spread."}, "check_against_measurements": "A check on 9 measured activation energies (of β-hydride elimination from alkyls of B, Al and Ga, and of the decay of SiH4, Si2H6 and GeH4) missed its marks, as only 5 gave a saddle in PBE0. With ωB97M-V added for such saddles, 9 of the same cases give one, and ωB97M-V is off by a mean of 10 kJ/mol (6.3%), and most on Si2H6, whose saddle lies under its products. Its changes between like molecules are 83% off, and too few are clear for a verdict. On 36 measured main-group bond enthalpies (nearly all to H, halogens or alkyls, and none of them to Ga or In), ωB97M-V is off by a mean of 10 kJ/mol (3.1%), and passes the marks that were set beforehand. Against 5 measured rates of silanes' and aluminium alkyls' eliminations at high pressure, the rates were off by a mean factor of 18.1 in ωB97M-V, 19.8 in PBE0-D3(BJ) and 86.0 in r²SCAN-D4. As free-energy barriers, in ωB97M-V, 8 differences between them of over 0.2 eV (0.68 on average) were 29% off, and 100% had the right sign. So ωB97M-V missed our pass mark (tenfold, with differences under 50% off and 85% right in sign). No transition metal's rate was checked, nor the slowing at low pressure.", "searched": {"starts_of_the_molecule": 44, "channels_ranked_by_the_learned_potential": 30, "saddles_sought": 6, "saddles_that_it_found": 5}, "channels": [{"reaction": "Al(CH3CH(CH2)CH3)2(dmap) → AlH(CH3CH(CH2)CH3)(dmap) + CH3C(CH2)CH3", "how": "H moves from C to Al through a ring of 4 atoms, and the bond between that Al and C breaks", "products_less_the_molecule": {"enthalpy_at_298_K_kJ_per_mol": {"ωB97M-V": 104.8, "PBE0-D3(BJ)": 111.2, "r²SCAN-D4": 102.7, "ωB97M(2)": 103.5, "CCSD(T)": 101.5}, "agreement": "They agree on its sign, and span 10 kJ/mol, or 9% of ωB97M-V's.", "the_same_in_plane_waves": {"rev-vdW-DF2": 91.6, "r²SCAN+rVV10": 104.2, "optB88-vdW": 93.6, "RPBE": 50.4}, "PBE0-D3(BJ)_entropy_at_298_K_and_1_bar_J_per_mol_K": 186}, "saddle": {"notes": "It's the lowest of 40 tries with the learned potential, refined in PBE0-D3(BJ). Only the potential's own saddle, which lies close by, was followed downhill to both sides.", "over_the_molecule": {"enthalpy_at_298_K_kJ_per_mol": {"ωB97M-V": 171.7, "PBE0-D3(BJ)": 165.8, "r²SCAN-D4": 154.6, "ωB97M(2)": 176.1, "CCSD(T)": 177.7}, "agreement": "They agree on its sign, and span 23 kJ/mol, or 13% of ωB97M-V's.", "the_same_in_plane_waves": {"rev-vdW-DF2": 148.4, "r²SCAN+rVV10": 154.5, "optB88-vdW": 150.7, "RPBE": 158.1}, "PBE0-D3(BJ)_entropy_at_298_K_and_1_bar_J_per_mol_K": -10}, "in_PBE0-D3(BJ)": {"imaginary_wavenumber_cm⁻¹": 624, "breaking": [{"bond": "C–H", "length_Å": 1.599, "PBE0_order": 0.31}, {"bond": "Al–C", "length_Å": 2.158, "PBE0_order": 0.38}], "forming": [{"bond": "Al–H", "length_Å": 1.7, "PBE0_order": 0.43}], "atoms_Å": "Al 0.000 0.000 0.000; C 2.093 -0.526 -0.035; H 2.236 -1.489 0.439; H 2.368 -0.438 -1.078; C 2.115 0.628 0.771; H 0.636 1.160 1.067; C 2.418 0.471 2.236; H 2.121 1.349 2.811; H 3.498 0.328 2.344; H 1.922 -0.407 2.648; C 2.583 1.916 0.151; H 2.213 2.009 -0.869; H 2.270 2.785 0.731; H 3.677 1.896 0.114; C -0.678 -1.597 0.960; H -1.714 -1.469 1.299; H -0.087 -1.677 1.882; C -0.576 -2.917 0.193; H 0.470 -3.055 -0.105; C -0.972 -4.107 1.057; H -0.867 -5.053 0.518; H -2.015 -4.018 1.374; H -0.357 -4.161 1.958; C -1.410 -2.886 -1.081; H -1.329 -3.823 -1.637; H -2.468 -2.737 -0.841; H -1.097 -2.075 -1.744; C -0.184 2.510 -3.025; H 0.622 3.008 -2.480; H 0.253 1.987 -3.875; H -0.870 3.272 -3.402; C -0.896 1.522 -2.123; H -1.710 1.066 -2.709; O -0.030 0.531 -1.677; C -1.501 2.229 -0.915; H -0.733 2.865 -0.464; H -2.357 2.862 -1.187; N -1.873 1.226 0.082; C -3.030 0.454 -0.357; H -2.792 -0.103 -1.261; H -3.306 -0.259 0.417; H -3.887 1.110 -0.556; C -2.138 1.832 1.378; H -1.261 2.390 1.703; H -2.336 1.048 2.111; H -3.004 2.505 1.339"}}, "forward_rate_at_300_°C": {"log10_per_s_in_100_Pa_of_N2": {"ωB97M-V": -2.9, "PBE0-D3(BJ)": -2.4, "r²SCAN-D4": -1.4, "ωB97M(2)": -3.3, "CCSD(T)": -3.5}, "in_ωB97M-V": {"at_high_pressure": {"log10_per_s": -2.9, "Arrhenius_energy_kJ_per_mol": 179, "log10_of_the_prefactor_per_s": 13.3}, "log10_of_the_share_of_10_Pa_of_this_reactant_that_this_step_alone_would_split_at_equilibrium": 0.0}}}, {"reaction": "Al(CH3CH(CH2)CH3)2(dmap) → Al(CH3NCH2CH(CH3)O)(CH3CH(CH2)CH3)2 + CH3", "how": "a covalent bond breaks", "products_less_the_molecule": {"enthalpy_at_298_K_kJ_per_mol": {"ωB97M-V": 327.7, "PBE0-D3(BJ)": 307.4, "r²SCAN-D4": 273.1, "ωB97M(2)": 334.1}, "agreement": "They agree on its sign, and span 61 kJ/mol, or 19% of ωB97M-V's.", "the_same_in_plane_waves": {"rev-vdW-DF2": 292.8, "r²SCAN+rVV10": 275.7, "optB88-vdW": 285.8, "RPBE": 240.8}, "PBE0-D3(BJ)_entropy_at_298_K_and_1_bar_J_per_mol_K": 192}, "ceiling_on_the_forward_rate_at_300_°C": {"log10_per_s_in_100_Pa_of_N2": {"ωB97M-V": -9.9, "PBE0-D3(BJ)": -8.0, "r²SCAN-D4": -4.9, "ωB97M(2)": -10.5}, "in_ωB97M-V": {"at_high_pressure": {"log10_per_s": -9.9, "Arrhenius_energy_kJ_per_mol": 326, "log10_of_the_prefactor_per_s": 19.8}, "log10_of_the_share_of_10_Pa_of_this_reactant_that_this_step_alone_would_split_at_equilibrium": -7.9}}}, {"reaction": "Al(CH3CH(CH2)CH3)2(dmap) → Al(CH3CH(CH2)CH3)(dmap) + CH3CH(CH2)CH3", "how": "a ligand leaves the metal", "products_less_the_molecule": {"enthalpy_at_298_K_kJ_per_mol": {"ωB97M-V": 362.6, "PBE0-D3(BJ)": 329.5, "r²SCAN-D4": 314.8, "ωB97M(2)": 352.6, "CCSD(T)": 346.5}, "agreement": "They agree on its sign, and span 48 kJ/mol, or 13% of ωB97M-V's.", "the_same_in_plane_waves": {"rev-vdW-DF2": 321.2, "r²SCAN+rVV10": 314.5, "optB88-vdW": 325.6, "RPBE": 268.9}, "PBE0-D3(BJ)_entropy_at_298_K_and_1_bar_J_per_mol_K": 213}, "ceiling_on_the_forward_rate_at_300_°C": {"log10_per_s_in_100_Pa_of_N2": {"ωB97M-V": -11.9, "PBE0-D3(BJ)": -8.9, "r²SCAN-D4": -7.5, "ωB97M(2)": -11.0, "CCSD(T)": -10.4}, "in_ωB97M-V": {"at_high_pressure": {"log10_per_s": -11.9, "Arrhenius_energy_kJ_per_mol": 365, "log10_of_the_prefactor_per_s": 21.3}, "log10_of_the_share_of_10_Pa_of_this_reactant_that_this_step_alone_would_split_at_equilibrium": -8.8}}}, {"reaction": "Al(CH3CH(CH2)CH3)2(dmap) → Al(CH3CH(CH2)CH3)2 + dmap", "how": "a ligand leaves the metal", "products_less_the_molecule": {"enthalpy_at_298_K_kJ_per_mol": {"ωB97M-V": 587.6, "PBE0-D3(BJ)": 541.5, "r²SCAN-D4": 528.4, "ωB97M(2)": 584.6, "CCSD(T)": 593.3}, "agreement": "They agree on its sign, and span 65 kJ/mol, or 11% of ωB97M-V's.", "the_same_in_plane_waves": {"rev-vdW-DF2": 504.7, "r²SCAN+rVV10": 532.3, "optB88-vdW": 513.0, "RPBE": 433.9}, "PBE0-D3(BJ)_entropy_at_298_K_and_1_bar_J_per_mol_K": 234}, "ceiling_on_the_forward_rate_at_300_°C": {"log10_per_s_in_100_Pa_of_N2": {"ωB97M-V": -31.5, "PBE0-D3(BJ)": -27.3, "r²SCAN-D4": -26.1, "ωB97M(2)": -31.3, "CCSD(T)": -32.0}, "in_ωB97M-V": {"at_high_pressure": {"log10_per_s": -31.5, "Arrhenius_energy_kJ_per_mol": 586, "log10_of_the_prefactor_per_s": 21.9}, "log10_of_the_share_of_10_Pa_of_this_reactant_that_this_step_alone_would_split_at_equilibrium": -18.6}}}, {"reaction": "Al(CH3CH(CH2)CH3)2(dmap) → Al(dmap) + CH3CH(CH3)CH2CH2CH(CH3)CH3", "how": "an elimination", "products_less_the_molecule": {"enthalpy_at_298_K_kJ_per_mol": {"ωB97M-V": 143.7, "PBE0-D3(BJ)": 144.0, "r²SCAN-D4": 157.9, "ωB97M(2)": 138.7, "CCSD(T)": 142.9}, "agreement": "They agree on its sign, and span 19 kJ/mol, or 13% of ωB97M-V's.", "the_same_in_plane_waves": {"rev-vdW-DF2": 122.6, "r²SCAN+rVV10": 158.0, "optB88-vdW": 134.4, "RPBE": 85.1}, "PBE0-D3(BJ)_entropy_at_298_K_and_1_bar_J_per_mol_K": 198}, "saddle": "In 24 tries the learned potential found no saddle that joins these, which doesn't show that there is none. It has no rate."}], "these_channels_together": {"conditions": "10 Pa of the vapour in 100 Pa of N2. In ωB97M-V at 300 °C the fastest is Al(CH3CH(CH2)CH3)2(dmap) → AlH(CH3CH(CH2)CH3)(dmap) + CH3C(CH2)CH3, which has the rate of its saddle. It's for single molecules, with no oligomer counted.", "fastest_of_them_at_300_°C": "the same in every method", "log10_of_the_forward_rate_per_s": {"100 °C": {"ωB97M-V": -11.6, "PBE0-D3(BJ)": -10.8, "r²SCAN-D4": -9.2, "ωB97M(2)": -12.2, "CCSD(T)": -12.4}, "200 °C": {"ωB97M-V": -6.4, "PBE0-D3(BJ)": -5.7, "r²SCAN-D4": -4.5, "ωB97M(2)": -6.9, "CCSD(T)": -7.0}, "300 °C": {"ωB97M-V": -2.9, "PBE0-D3(BJ)": -2.4, "r²SCAN-D4": -1.4, "ωB97M(2)": -3.3, "CCSD(T)": -3.5}, "400 °C": {"ωB97M-V": -0.5, "PBE0-D3(BJ)": -0.1, "r²SCAN-D4": 0.8, "ωB97M(2)": -0.9, "CCSD(T)": -1.0}}, "spread_across_methods_in_powers_of_ten": {"100 °C": 3.2, "200 °C": 2.6, "300 °C": 2.1, "400 °C": 1.8}, "°C_at_which_the_forward_rate_reaches_0.01_per_s": {"ωB97M-V": 335, "PBE0-D3(BJ)": 315, "r²SCAN-D4": 275, "ωB97M(2)": 350, "CCSD(T)": 355}, "°C_at_which_Al(CH3CH(CH2)CH3)2(dmap) → AlH(CH3CH(CH2)CH3)(dmap) + CH3C(CH2)CH3_alone_would_split_1%_of_10_Pa_of_its_reactant_at_equilibrium": {"ωB97M-V": 35, "PBE0-D3(BJ)": 55, "r²SCAN-D4": 30, "ωB97M(2)": 30, "CCSD(T)": 25}}, "species": [{"species": "Al(CH3CH(CH2)CH3)2(dmap)", "spin_in_ωB97M-V": "singlet", "in_PBE0-D3(BJ)": {"ligands": [{"ligand": "CH3CH(CH2)CH3", "count": 2, "distances_Å": {"Al–C": [1.982]}, "summed_bond_order": 0.76, "intrinsic_charge_e": -0.41}, {"ligand": "dmap", "count": 1, "distances_Å": {"Al–N": [2.092], "Al–O": [1.759]}, "summed_bond_order": 1.04, "intrinsic_charge_e": -0.29}], "centre's_charge_e": {"intrinsic": 1.11, "Bader": 2.39}, "dipole_moment_D": 4.75, "highest_filled_level_eV": -6.22, "orbital_gap_eV": 5.81, "zero_point_energy_kJ_per_mol": 1093.7, "entropy_at_298_K_J_per_mol_K": 616, "atoms_Å": "Al 0.000 0.000 0.000; C 1.408 0.504 1.300; H 0.933 0.605 2.287; H 2.068 -0.369 1.416; C 2.287 1.728 1.032; H 1.643 2.592 0.809; C 3.128 2.104 2.246; H 3.744 2.988 2.056; H 3.797 1.280 2.510; H 2.500 2.309 3.116; C 3.177 1.502 -0.181; H 2.589 1.246 -1.064; H 3.780 2.385 -0.408; H 3.866 0.673 0.010; C -0.778 -1.803 0.229; H -0.210 -2.439 -0.466; H -1.810 -1.852 -0.146; C -0.728 -2.427 1.624; H 0.310 -2.391 1.980; C -1.573 -1.641 2.615; H -1.551 -2.087 3.612; H -2.619 -1.613 2.291; H -1.219 -0.611 2.709; C -1.159 -3.889 1.612; H -1.092 -4.342 2.606; H -2.196 -3.977 1.274; H -0.540 -4.474 0.930; C 0.288 2.451 -3.062; H 1.177 2.820 -2.547; H 0.612 1.860 -3.919; H -0.288 3.305 -3.428; C -0.535 1.584 -2.129; H -1.425 1.246 -2.686; O 0.188 0.488 -1.680; C -0.997 2.396 -0.919; H -0.138 2.938 -0.517; H -1.779 3.122 -1.171; N -1.468 1.483 0.142; C -2.782 0.930 -0.198; H -2.722 0.375 -1.132; H -3.102 0.247 0.587; H -3.519 1.734 -0.303; C -1.545 2.183 1.425; H -0.561 2.563 1.692; H -1.877 1.492 2.198; H -2.253 3.017 1.370"}}, {"species": "Al(CH3CH(CH2)CH3)(dmap)", "spin_in_ωB97M-V": "doublet", "in_PBE0-D3(BJ)": {"ligands": [{"ligand": "CH3CH(CH2)CH3", "count": 1, "distances_Å": {"Al–C": [1.989]}, "summed_bond_order": 0.81, "intrinsic_charge_e": -0.38}, {"ligand": "dmap", "count": 1, "distances_Å": {"Al–N": [2.11], "Al–O": [1.759]}, "summed_bond_order": 1.08, "intrinsic_charge_e": -0.31}], "centre's_charge_e": {"intrinsic": 0.69, "Bader": 1.64}, "atoms_Å": "Al 0.000 0.000 0.000; C -0.778 -1.811 0.270; H -0.269 -2.448 -0.465; H -1.832 -1.802 -0.043; C -0.669 -2.434 1.659; H 0.392 -2.468 1.936; C -1.381 -1.583 2.700; H -1.330 -2.029 3.696; H -2.440 -1.467 2.444; H -0.932 -0.586 2.760; C -1.201 -3.862 1.685; H -1.089 -4.318 2.673; H -2.265 -3.878 1.428; H -0.678 -4.489 0.961; C 0.411 2.493 -2.954; H 1.309 2.757 -2.392; H 0.715 1.930 -3.836; H -0.084 3.411 -3.282; C -0.506 1.642 -2.098; H -1.397 1.398 -2.701; O 0.114 0.467 -1.692; C -0.957 2.419 -0.860; H -0.082 2.900 -0.412; H -1.698 3.193 -1.095; N -1.492 1.485 0.149; C -2.792 0.952 -0.266; H -2.689 0.413 -1.205; H -3.155 0.260 0.492; H -3.518 1.763 -0.391; C -1.611 2.143 1.450; H -0.627 2.480 1.774; H -1.995 1.434 2.182; H -2.292 2.999 1.392"}}, {"species": "CH3CH(CH2)CH3", "spin_in_ωB97M-V": "doublet", "in_PBE0-D3(BJ)": {"bond_lengths_Å": {"C–H": [1.08, 1.09, 1.1], "C–C": [1.48, 1.52]}, "atoms_Å": "C 0.000 0.000 0.000; H -0.539 0.512 0.787; H -0.554 -0.681 -0.634; C 1.479 0.079 -0.081; H 1.898 -0.704 0.575; C 1.981 -0.205 -1.493; H 1.623 0.559 -2.188; H 3.072 -0.210 -1.528; H 1.628 -1.175 -1.850; C 1.999 1.418 0.432; H 3.091 1.441 0.431; H 1.659 1.609 1.452; H 1.643 2.235 -0.199"}}, {"species": "Al(CH3CH(CH2)CH3)2", "spin_in_ωB97M-V": "doublet", "in_PBE0-D3(BJ)": {"ligands": [{"ligand": "CH3CH(CH2)CH3", "count": 2, "distances_Å": {"Al–C": [1.987]}, "summed_bond_order": 0.85, "intrinsic_charge_e": -0.34}], "centre's_charge_e": {"intrinsic": 0.68, "Bader": 1.47}, "atoms_Å": "Al 0.000 0.000 0.000; C -1.522 0.877 0.929; H -2.450 0.508 0.472; H -1.537 0.475 1.952; C -1.544 2.407 0.959; H -0.649 2.756 1.487; C -2.757 2.932 1.717; H -2.780 2.548 2.739; H -3.681 2.617 1.224; H -2.758 4.024 1.765; C -1.507 2.980 -0.450; H -2.370 2.636 -1.027; H -1.528 4.072 -0.442; H -0.604 2.674 -0.987; C 1.762 0.878 -0.270; H 1.786 1.211 -1.318; H 2.534 0.098 -0.211; C 2.132 2.033 0.662; H 1.390 2.830 0.537; C 2.097 1.590 2.118; H 2.362 2.405 2.794; H 2.807 0.774 2.287; H 1.104 1.233 2.408; C 3.496 2.616 0.315; H 3.748 3.461 0.961; H 4.276 1.858 0.433; H 3.524 2.961 -0.721"}}, {"species": "dmap", "spin_in_ωB97M-V": "doublet", "in_PBE0-D3(BJ)": {"bond_lengths_Å": {"C–H": [1.09, 1.1, 1.11], "C–C": [1.53, 1.64], "C–O": [1.32], "C–N": [1.4, 1.44]}, "atoms_Å": "C 0.000 0.000 0.000; H -0.918 -0.190 -0.556; H -0.071 -0.515 0.960; H 0.838 -0.411 -0.568; C 0.158 1.503 0.215; H 0.335 2.015 -0.752; O -0.798 2.058 0.932; C 1.579 1.681 1.003; H 1.490 1.083 1.910; H 2.307 1.230 0.324; N 1.940 2.998 1.321; C 1.183 3.570 2.401; H 1.536 4.580 2.611; H 0.110 3.595 2.144; H 1.299 2.962 3.299; C 2.140 3.880 0.199; H 1.192 4.170 -0.277; H 2.645 4.788 0.532; H 2.767 3.392 -0.548"}}, {"species": "Al(CH3NCH2CH(CH3)O)(CH3CH(CH2)CH3)2", "spin_in_ωB97M-V": "doublet", "in_PBE0-D3(BJ)": {"ligands": [{"ligand": "CH3CH(CH2)CH3", "count": 2, "distances_Å": {"Al–C": [1.987]}, "summed_bond_order": 0.74, "intrinsic_charge_e": -0.38}, {"ligand": "CH3NCH2CH(CH3)O", "count": 1, "distances_Å": {"Al–N": [1.975], "Al–O": [1.767]}, "summed_bond_order": 1.1, "intrinsic_charge_e": -0.35}], "centre's_charge_e": {"intrinsic": 1.09, "Bader": 2.39}, "atoms_Å": "Al 0.000 0.000 0.000; C -0.079 0.195 1.976; H 0.884 0.662 2.228; H -0.832 0.951 2.244; C -0.276 -1.046 2.845; H 0.423 -1.821 2.504; C 0.036 -0.761 4.310; H -0.077 -1.654 4.930; H -0.639 0.007 4.701; H 1.058 -0.393 4.429; C -1.685 -1.605 2.718; H -1.829 -2.481 3.356; H -1.909 -1.903 1.692; H -2.423 -0.853 3.014; C 0.327 1.713 -0.951; H -0.621 2.269 -0.922; H 1.013 2.297 -0.324; C 0.854 1.676 -2.386; H 0.915 2.706 -2.765; C 2.256 1.084 -2.441; H 2.652 1.094 -3.460; H 2.247 0.048 -2.091; H 2.945 1.649 -1.809; C -0.082 0.909 -3.308; H -1.104 1.295 -3.250; H -0.097 -0.149 -3.032; H 0.241 0.973 -4.350; C -3.056 -0.183 -0.587; H -3.064 0.802 -0.124; H -3.745 -0.842 -0.045; H -3.435 -0.101 -1.613; N -1.740 -0.725 -0.589; C -1.555 -2.013 -1.178; H -1.548 -1.875 -2.272; H -2.387 -2.689 -0.948; C -0.178 -2.557 -0.742; H -0.320 -3.043 0.239; C 0.330 -3.593 -1.720; H 0.486 -3.135 -2.700; H 1.285 -3.989 -1.375; H -0.372 -4.424 -1.826; O 0.705 -1.492 -0.632"}}, {"species": "CH3", "spin_in_ωB97M-V": "doublet", "in_PBE0-D3(BJ)": {"bond_lengths_Å": {"C–H": [1.08]}, "atoms_Å": "C 0.000 0.000 0.000; H 0.208 0.568 0.894; H -0.318 -1.029 0.076; H 0.110 0.460 -0.970"}}, {"species": "AlH(CH3CH(CH2)CH3)(dmap)", "spin_in_ωB97M-V": "singlet", "in_PBE0-D3(BJ)": {"ligands": [{"ligand": "CH3CH(CH2)CH3", "count": 1, "distances_Å": {"Al–C": [1.972]}, "summed_bond_order": 0.78, "intrinsic_charge_e": -0.4}, {"ligand": "dmap", "count": 1, "distances_Å": {"Al–N": [2.07], "Al–O": [1.755]}, "summed_bond_order": 1.04, "intrinsic_charge_e": -0.3}, {"ligand": "H", "count": 1, "distances_Å": {"Al–H": [1.606]}, "summed_bond_order": 0.85, "intrinsic_charge_e": -0.29}], "centre's_charge_e": {"intrinsic": 0.98, "Bader": 2.38}, "atoms_Å": "Al 0.000 0.000 0.000; C 1.061 1.651 0.186; H 0.365 2.427 0.534; H 1.398 2.008 -0.798; C 2.265 1.591 1.127; H 1.909 1.282 2.118; C 2.940 2.947 1.280; H 3.327 3.290 0.315; H 3.778 2.909 1.982; H 2.233 3.699 1.637; C 3.270 0.545 0.664; H 2.827 -0.454 0.667; H 3.613 0.767 -0.352; H 4.152 0.515 1.309; C -3.282 -1.215 -1.648; H -3.314 -1.831 -0.747; H -4.035 -0.433 -1.551; H -3.538 -1.836 -2.511; C -1.912 -0.586 -1.800; H -1.924 0.027 -2.717; O -1.590 0.214 -0.710; C -0.841 -1.669 -1.954; H -0.860 -2.144 -2.943; H -1.009 -2.439 -1.196; N 0.493 -1.093 -1.687; C 0.913 -0.209 -2.778; H 0.967 -0.762 -3.722; H 1.893 0.205 -2.548; H 0.207 0.612 -2.882; C 1.481 -2.153 -1.486; H 2.455 -1.708 -1.286; H 1.557 -2.788 -2.376; H 1.190 -2.758 -0.629; H 0.144 -1.127 1.135"}}, {"species": "CH3C(CH2)CH3", "spin_in_ωB97M-V": "singlet", "in_PBE0-D3(BJ)": {"bond_lengths_Å": {"C–H": [1.08, 1.09], "C–C": [1.33, 1.5]}, "atoms_Å": "C 0.000 0.000 0.000; H -0.482 0.463 -0.853; H 0.556 0.648 0.667; C -0.087 -1.308 0.218; C 0.572 -1.965 1.389; H 1.279 -2.731 1.056; H -0.168 -2.475 2.014; H 1.108 -1.246 2.008; C -0.849 -2.218 -0.691; H -1.301 -1.676 -1.521; H -1.642 -2.738 -0.144; H -0.194 -2.993 -1.101"}}, {"species": "Al(dmap)", "spin_in_ωB97M-V": "singlet", "in_PBE0-D3(BJ)": {"ligands": [{"ligand": "dmap", "count": 1, "distances_Å": {"Al–N": [2.298], "Al–O": [1.754]}, "summed_bond_order": 1.12, "intrinsic_charge_e": -0.35}], "centre's_charge_e": {"intrinsic": 0.35, "Bader": 0.9}, "atoms_Å": "Al 0.000 0.000 0.000; C 1.463 3.261 1.800; H 1.332 3.791 2.747; H 1.549 3.997 1.001; H 2.394 2.692 1.841; C 0.298 2.332 1.520; H -0.616 2.946 1.478; O 0.464 1.663 0.310; C 0.148 1.296 2.631; H 1.135 0.875 2.843; H -0.236 1.743 3.558; N -0.704 0.198 2.178; C -0.543 -0.997 2.990; H 0.504 -1.302 2.989; H -0.863 -0.831 4.027; H -1.136 -1.808 2.565; C -2.106 0.588 2.106; H -2.691 -0.238 1.699; H -2.223 1.447 1.446; H -2.501 0.848 3.096"}}, {"species": "CH3CH(CH3)CH2CH2CH(CH3)CH3", "spin_in_ωB97M-V": "singlet", "in_PBE0-D3(BJ)": {"bond_lengths_Å": {"C–H": [1.09, 1.1], "C–C": [1.52, 1.53]}, "atoms_Å": "C 0.000 0.000 0.000; H -0.055 -0.863 0.671; H 0.755 -0.214 -0.757; H -0.963 0.086 -0.508; C 0.318 1.265 0.784; H 0.407 2.093 0.069; C -0.813 1.594 1.746; H -0.942 0.790 2.478; H -1.762 1.716 1.219; H -0.613 2.515 2.297; C 1.642 1.159 1.534; H 1.781 2.072 2.126; H 1.565 0.339 2.257; C 2.859 0.962 0.646; H 2.825 -0.025 0.172; H 2.822 1.692 -0.171; C 4.199 1.105 1.363; H 4.222 2.099 1.827; C 5.345 1.024 0.366; H 6.311 1.167 0.857; H 5.364 0.044 -0.120; H 5.248 1.780 -0.415; C 4.374 0.068 2.462; H 4.313 -0.944 2.049; H 3.611 0.158 3.237; H 5.349 0.170 2.944"}}], "relaxed_again_in_plane_waves": {"method": "From the same search, relaxed in rev-vdW-DF2 with the spin held, and with vibrations by finite differences. Its entropy is harmonic, at 1 bar, with softer modes raised to 50 cm⁻¹.", "species": [{"species": "Al(CH3CH(CH2)CH3)2(dmap)", "in_rev-vdW-DF2": {"spin": "singlet", "entropy_at_298_K_J_per_mol_K": 645, "wavenumbers_cm⁻¹_(imaginary_as_negative)": "34 45 48 52 62 72 112 122 147 162 175 181 210 230 237 238 245 249 255 276 279 280 302 329 350 373 389 390 400 425 431 469 483 531 579 593 647 670 697 803 809 820 847 896 897 905 927 934 935 938 938 979 990 999 1010 1046 1058 1065 1084 1088 1123 1146 1146 1163 1166 1167 1175 1188 1190 1230 1257 1294 1297 1299 1302 1308 1321 1341 1343 1344 1352 1361 1364 1390 1392 1394 1413 1428 1431 1434 1435 1437 1439 1440 1445 1447 1450 1450 1453 1456 1460 1462 2805 2844 2870 2878 2888 2900 2904 2913 2916 2918 2918 2922 2922 2924 2938 2976 2976 2980 2983 2986 2990 2992 2999 3004 3008 3010 3020 3028 3048 3056"}}]}, "run_times": ["search over shapes, conformers and spins, with the learned potential OrbMol-v2, 6 runs (26 to 46 atoms): 85 to 586 s each on 16 vCPUs (AMD EPYC).", "rev-vdW-DF2 relaxations and vibrations in plane waves, in the DFT code (46 atoms): 3,265 s on 16 vCPUs (AMD EPYC).", "single points in four functionals in plane waves, in the DFT code, 8 runs (26 to 46 atoms): 110 to 300 s each on 16 vCPUs (AMD EPYC).", "PBE0-D3(BJ) relaxations and vibrations, in the DFT code, 4 runs (33 to 46 atoms): 296 to 910 s each on 16 vCPUs (AMD EPYC).", "single points in four functionals, with PBE0's charges and bond orders, in the DFT code, 5 runs (33 to 46 atoms): 115 to 389 s each on 16 vCPUs (AMD EPYC).", "survey of the ways to fall apart, with the learned potential OrbMol-v2 (46 atoms): 204 s on 16 vCPUs (AMD EPYC).", "CCSD(T) in a triple-zeta basis, and MP2 in a quadruple-zeta one, in the DFT code, 3 runs (34 to 46 atoms): 69 to 185 s each on one H200.", "CCSD(T) in a triple-zeta basis, and MP2 in a quadruple-zeta one, in the DFT code, 2 runs (27 to 33 atoms): 54 to 201 s each on one H100.", "search over shapes, conformers and spins, with the learned potential OrbMol-v2, 5 runs (4 to 20 atoms): 16 to 123 s each on 4 vCPUs (AMD EPYC, Intel Xeon).", "PBE0-D3(BJ) relaxations and vibrations, in the DFT code, 3 runs (4 to 13 atoms): 8 to 33 s each on 4 vCPUs (AMD EPYC).", "single points in four functionals, with PBE0's charges and bond orders, in the DFT code, 3 runs (4 to 13 atoms): 8 to 28 s each on 4 vCPUs (AMD EPYC).", "CCSD(T) in a triple-zeta basis, and MP2 in a quadruple-zeta one, in the DFT code, 2 runs (12 to 13 atoms): 16 to 86 s each on 8 vCPUs (AMD EPYC).", "single points in four functionals in plane waves, in the DFT code, 5 runs (4 to 20 atoms): 65 to 285 s each on 8 vCPUs (AMD EPYC).", "PBE0-D3(BJ) relaxations and vibrations, in the DFT code, 4 runs (19 to 27 atoms): 87 to 463 s each on 8 vCPUs (AMD EPYC).", "single points in four functionals, with PBE0's charges and bond orders, in the DFT code, 4 runs (19 to 27 atoms): 68 to 200 s each on 8 vCPUs (AMD EPYC).", "single points in four functionals in plane waves, in the DFT code, in which at least one calculation stopped for want of memory, 2 runs (26 to 27 atoms): 64 to 96 s each on 8 vCPUs (AMD EPYC).", "CCSD(T) in a triple-zeta basis, and MP2 in a quadruple-zeta one, in the DFT code, in which at least one calculation stopped for want of memory (19 atoms): 86 s on 16 vCPUs (AMD EPYC).", "CCSD(T) in a triple-zeta basis, and MP2 in a quadruple-zeta one, in the DFT code, 2 runs (19 to 26 atoms): 231 to 698 s each on 32 vCPUs (AMD EPYC).", "CCSD(T) in a triple-zeta basis, and MP2 in a quadruple-zeta one, in the DFT code (4 atoms): 4 s on 4 vCPUs (AMD EPYC).", "search for a saddle point, with the learned potential OrbMol-v2, 6 runs (46 atoms): 618 to 2,977 s each on 16 vCPUs (AMD EPYC, Intel Xeon).", "PBE0-D3(BJ) saddle search and vibrations, in the DFT code (46 atoms): 486 s on 16 vCPUs (AMD EPYC).", "CCSD(T) in a triple-zeta basis, and MP2 in a quadruple-zeta one, in the DFT code (20 atoms): 413 s on 16 vCPUs (AMD EPYC)."]}